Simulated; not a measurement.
{"formula": "RbCd2F6", "space_group": "P-31m", "property": "Bader charges", "method": {"name": "r²SCAN, with Bader's analysis of the density", "program": "our DFT code", "known_error": "In our tests on over 100 crystals, our DFT code's and VASP's mean charges of an element differed by 0.01 e in the median, and by about 0.3 e at most, in perchlorates, where our DFT code's match a calculation with all the electrons."}, "notes": ["A Bader charge is not an oxidation state: in a salt it's usually smaller, and in an alloy it also counts how the atoms share the space.", "Our own script averages the atoms' charges, and gives any maximum of the density on a bond between two like atoms of a non-metal or metalloid to those atoms.", "Electrons between the atoms, as in an electride, count as an atom's unless the density has a maximum there.", "The remaining notes are on the crystal's structure and ground state.", "r²SCAN can give a metal moments that are too large, or that the real one lacks, and can choose the wrong order."], "caution": "The crystal's structure or ground state is in some doubt; see the notes after the results.", "values": {"mean_charges_e": {"Rb": 0.94, "Cd": 1.58, "F": -0.68}, "mean_basin_volumes_Å3": {"Rb": 28.1, "Cd": 13.9, "F": 17.6}}, "structure": {"cell": {"a": 5.887, "c": 5.829}, "sites": [["Rb", "1a", 0, 0, 0], ["Cd", "2d", "1/3", "2/3", 0.5], ["F", "6k", 0.381, 0, 0.2996]], "relaxed_in": "r²SCAN", "starting_structure": "a calculated one from the Alexandria database"}, "ground_state": {"method": "r²SCAN", "program": "our DFT code", "energy_above_hull_meV_per_atom": 92, "magnetic_order": "ferromagnetic", "kind_of_order_is_decided_in_this_method": false}, "notes_on_the_results": {"notes": ["The basins leave out 8% of the cell, where the density is under 0.001 electrons per bohr³.", "The remaining notes are on the crystal's structure and ground state.", "The magnetic order is undecided, since a rougher run with opposed spins, which are slight within the atomic spheres, ended near or below parallel spins and wasn't followed up.", "The crystal's carriers and moments are those of holes in its anions' p bands. A functional without exact exchange spreads such holes too far, and so can a hybrid on the same symmetric structure. A real crystal would probably trap them, on single anions or in bonds between two, and not be a magnetic metal."]}, "run_times": {"this_property": ["Our DFT code, r²SCAN single point with Bader charges (9 atoms, 9×9×9 k-mesh, spin-polarised): 14 s on 16 vCPUs (AMD EPYC)."]}}